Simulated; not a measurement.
{"title": "K dissolved in Nb", "series": ["Guests in Nb, on the host's site", "K in elemental metals, on the host's site"], "method": "Plane-wave PAW DFT in our DFT code, in a neutral periodic cell of the ideal crystal, of fixed size, at 0 K, with no zero-point energy or spin–orbit coupling. The learned potential PET-OMat-S 1.0 proposed starting structures, and gives none of the values. r²SCAN relaxed them with quicker settings: a 2×2×2 k-mesh, a smearing of 0.2 eV, coarser grids, larger cores for a host's late metals, and plane waves that fade out around 390 eV. r²SCAN's energies are single points at those structures, on a 5×5×5 mesh (interpolated from a coarser one) with that cutoff at 390 eV and a search for lower electronic and magnetic states, and are extrapolated from a smearing of 0.1 eV to none. PBEsol, RPBE and optB86b-vdW gave single points on the coarse mesh, with spin only where r²SCAN has moments and with those structures stretched to each one's own lattice, and take r²SCAN's correction for the mesh.", "definitions": "A solution energy is that of putting one guest atom in the crystal, and is positive where that costs energy. The guest comes from body-centred cubic K. A removed host atom joins the host. A relaxation volume is by how much the defect would swell a free crystal, from the cell's pressure. The strain energy is roughly what that swelling would take off the solution energy, and hasn't been taken off. A route's highest saddle includes the making of any vacancy, and so is its activation energy in equilibrium, along its easiest direction. Routes and sites that aren't listed aren't compared, and may be lower.", "known_errors": "These solution energies haven't been checked against measurements. In metals, solutes' activation energies by vacancies were on average 6% off the measured ones, and their differences 74%. That misses our mark for the differences. In tests, a final mesh 1.6 times as dense moved 9 solution energies by 0.03 eV on average (0.9% of their size, and 0.06 eV at most). Cells of twice the size moved 15 solution energies by 0.05 eV on average (1.4% of their size, and 0.19 eV at most). VASP in our DFT code's place moved 9 solution energies by 0.01 eV on average (0.3% of their size, and 0.03 eV at most).", "host": {"name": "Nb", "structure": "body-centred cubic", "space_group": "Im-3m (229)", "r²SCAN lattice constants, Å": [3.304, 3.304, 3.304], "r²SCAN bulk modulus, GPa": 175, "supercell": "108 sites, at least 14.02 Å from their images"}, "sites": {"on the Nb site": {"solution energy, eV": {"r²SCAN": 5.45, "PBEsol": 5.41, "RPBE": 5.5, "optB86b-vdW": 5.23}, "agreement": "r²SCAN, PBEsol, RPBE and optB86b-vdW put it from 5.23 to 5.50 eV, a spread of 5% of r²SCAN's value.", "in r²SCAN": {"guest's nearest atoms' distances, Å": {"Nb": [3.03, 3.03, 3.03, 3.03, 3.03, 3.03, 3.04, 3.04, 3.38, 3.38, 3.38, 3.38, 3.38, 3.39]}, "guest's Bader charge, e": 0.44, "guest's Bader volume, Å³": 14.7, "guest's moment, μB": 0.0, "relaxation volume, Å³": 11.6, "those distances in the perfect crystal, Å": {"Nb": [2.86, 2.86, 2.86, 2.86, 2.86, 2.86, 2.86, 2.86, 3.3, 3.3, 3.3, 3.3, 3.3, 3.3]}, "guest's distance from the site, Å": 0.0, "largest move of a host atom, Å": 0.18, "strain energy of the fixed cell, eV": 0.04, "atoms around the guest (x y z from it, Å)": "Nb -1.75 -1.74 -1.75; Nb -1.75 -1.75 1.75; Nb 1.75 -1.75 -1.75; Nb -1.75 1.76 1.75; Nb 1.75 1.75 1.75; Nb 1.75 1.75 -1.75; Nb 1.76 -1.75 1.76; Nb -1.75 1.76 -1.75; Nb 0.00 -3.38 0.00; Nb -3.38 0.01 0.00; Nb 0.00 0.01 -3.38; Nb 0.01 0.00 3.38; Nb 3.38 0.00 0.00; Nb 0.00 3.39 0.00"}}}, "compared": {"each route's highest saddle over the guest on its lowest site, eV": {"by vacancies": {"r²SCAN": 2.66, "PBEsol": 2.76, "RPBE": 2.49, "optB86b-vdW": 2.7}}}, "run_times": ["r²SCAN relaxation of the perfect supercell, in our DFT code (108 atoms): 98 s on 16 vCPUs (AMD EPYC).", "r²SCAN single points at the full cutoff, on the fine mesh with a search for lower electronic states, and on the coarse mesh, in our DFT code (108 atoms): 810 s on 16 vCPUs (AMD EPYC).", "single points in PBEsol, RPBE, optB86b-vdW, in our DFT code (108 atoms): 197 s on 8 vCPUs (AMD EPYC).", "relaxations of a reference crystal or molecule in each functional, in our DFT code, 4 runs (1 to 2 atoms): 5 to 15 s each on 8 vCPUs (AMD EPYC).", "a search for single sites' forms with the learned potential PET-OMat-S 1.0, which only proposes structures (108 atoms): 42 s on 4 vCPUs (Intel Xeon).", "r²SCAN relaxations of one site, in our DFT code (108 atoms): 240 s on 8 vCPUs (AMD EPYC 9755).", "r²SCAN single points at the full cutoff, on the fine mesh with a search for lower electronic states, and on the coarse mesh, in our DFT code (108 atoms): 50 s on one H100.", "single points in PBEsol, RPBE, optB86b-vdW, in our DFT code (108 atoms): 16 s on one H100."]}